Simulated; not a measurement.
{"formula": "NbTeO5", "space_group": "P1", "property": "band gap under pressure", "method": {"name": "r²SCAN, from cells of slightly less and more volume with the shape and atoms relaxed, at 0 K", "program": "dft", "known_error": "In our tests of r²SCAN on nine mostly stiff crystals without moments, the gap's dE/d ln V was on average 1.0 eV from the measured one and its dE/dP 7 meV per GPa, though a soft crystal's error per GPa can be many times that."}, "notes": ["The slopes leave out spin–orbit coupling, which can change them.", "The remaining notes are on the crystal's structure and ground state.", "The gap in r²SCAN is typically 20 to 30% too narrow, by our tests."], "caution": "Some of these results are doubtful; see the notes after them.", "values": {"gap_slope_with_pressure_meV_per_GPa": -7.4, "gap_slope_with_log_volume_eV": 0.74, "least_direct_gap_slope_with_log_volume_eV": null, "hydrostatic_bulk_modulus_GPa": 100}, "structure": {"cell": {"a": 4.837, "b": 5.537, "c": 7.331, "alpha": 69.87, "beta": 73.61, "gamma": 76.8}, "sites": [["Nb", "1a", 0, 0, 0], ["Nb", "1a", 0.0194, 0.0075, 0.5024], ["Te", "1a", 0.5005, 0.5027, 0.2805], ["Te", "1a", 0.5428, 0.4805, 0.784], ["O", "1a", 0.0648, 0.9125, 0.2602], ["O", "1a", 0.2626, 0.2513, 0.8922], ["O", "1a", 0.2608, 0.7382, 0.8943], ["O", "1a", 0.3641, 0.0966, 0.4778], ["O", "1a", 0.408, 0.6025, 0.5414], ["O", "1a", 0.6756, 0.3312, 0.0331], ["O", "1a", 0.6836, 0.7993, 0.1109], ["O", "1a", 0.8244, 0.7069, 0.6806], ["O", "1a", 0.8278, 0.1801, 0.7341], ["O", "1a", 0.8626, 0.3413, 0.3475]], "relaxed_in": "r²SCAN", "starting_structure": "a calculated one from the Alexandria database"}, "ground_state": {"method": "r²SCAN", "program": "dft", "energy_above_hull_meV_per_atom": 51, "band_gap_eV": 2.53, "band_gap_with_spin_orbit_eV": 2.48, "magnetic_order": "none"}, "notes_on_the_results": {"notes": ["With 2% less and more volume (steps of 0.02 in ln V), and the shape and atoms relaxed, the pressure changes by +2.15 and −1.86 GPa, which is a bulk modulus of 100 GPa. Each 1% of volume changes a by 0.63%, b by 0.19% and c by 0.21%, and the angles too.", "The r²SCAN gap changes by −11 meV when squeezed and by +19 meV when stretched, so dE/d ln V is 0.74 eV and dE/dP is −7.4 meV per GPa. The two sides differ, so that slope is rough.", "The least direct gap changes by −12 meV when squeezed and by +20 meV when stretched. Those make no single slope. The squeezed side alone gives a dE/d ln V of 0.59 eV and the stretched side 1.02, and neither counts as a result.", "A slope of under 1 eV in the volume is within the method's error, so even its sign is unsure."]}, "run_times": {"this_property": ["r²SCAN relaxation in a fixed cell, 9 runs (14 atoms, 240 k-points): from 25 s (4 steps) to 80 s (9 steps) on 16 vCPUs (AMD EPYC), summing to 8.0 min.", "r²SCAN single point with band energies, 3 runs (14 atoms, 60 k-points, bands at 109 k-points): 9 to 15 s each on 16 vCPUs (AMD EPYC), summing to 33 s.", "Together these used 2.3 vCPU-hours."]}}